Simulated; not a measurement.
{"formula": "MnAm(SeO3)2Cl", "space_group": "P-1", "property": "Bader charges", "method": {"name": "r²SCAN+U (U = 1.7 eV on Mn), with Bader's analysis of the density", "program": "our DFT code", "known_error": "In our tests on over 100 crystals, our DFT code's and VASP's mean charges of an element differed by 0.01 e in the median, and by about 0.3 e at most, in perchlorates, where our DFT code's match a calculation with all the electrons."}, "notes": ["A Bader charge is not an oxidation state: in a salt it's usually smaller, and in an alloy it also counts how the atoms share the space.", "Our own script averages the atoms' charges, and gives any maximum of the density on a bond between two like atoms of a non-metal or metalloid to those atoms.", "The values leave out spin–orbit coupling.", "The remaining notes are on the crystal's structure and ground state.", "Nearly all the compounds of Am from which the hull is built are copies of like elements' compounds, so a missing competing phase is likelier than usual.", "A partly filled 5f shell has several states in r²SCAN, and a calculation can end in one that is up to 0.1 eV per atom above the lowest, with another gap and another ranking of the magnetic orders. In our tests against measurement, r²SCAN bound trivalent americium too weakly, by about 0.8 eV for each Am atom, and tetravalent by 0.4. So it can make americium divalent where it really isn't.", "The ground state's moments on americium are the spins alone, without the orbital moments that spin–orbit coupling brings. In trivalent americium, the usual kind, the orbital moment cancels the spin, so americium may really have no moment.", "r²SCAN puts the filled 5f levels of americium too high and the empty ones too low, so the real gap may be much wider than r²SCAN's, as it was by 1.5 to 2 eV in our tests of three dioxides.", "With spin–orbit coupling a gap in r²SCAN+U is usually too narrow, so it needn't be nearer the real one than the gap without.", "r²SCAN+U can choose the wrong magnetic order, or give one to a crystal that really has none."], "caution": "The crystal's structure or ground state is in some doubt; see the notes after the results.", "values": {"mean_charges_e": {"Mn": 1.56, "Am": 2.21, "Se": 2.08, "Cl": -0.76, "O": -1.19}, "mean_basin_volumes_Å3": {"Mn": 11.0, "Am": 17.4, "Se": 17.1, "Cl": 29.6, "O": 14.3}}, "structure": {"cell": {"a": 7.069, "b": 7.266, "c": 8.145, "alpha": 86.53, "beta": 71.36, "gamma": 64.41}, "sites": [["Mn", "2i", 0.1968, 0.0948, 0.4774], ["Am", "2i", 0.1797, 0.1727, 0.9636], ["Se", "2i", 0.1748, 0.5244, 0.6757], ["Se", "2i", 0.2984, 0.7374, 0.181], ["Cl", "2i", 0.4334, 0.8532, 0.6647], ["O", "2i", 0.0825, 0.2737, 0.2795], ["O", "2i", 0.0996, 0.8868, 0.0922], ["O", "2i", 0.1135, 0.32, 0.6791], ["O", "2i", 0.1701, 0.8339, 0.3936], ["O", "2i", 0.1847, 0.5149, 0.8834], ["O", "2i", 0.4493, 0.8739, 0.1106]], "relaxed_in": "r²SCAN+U (U = 1.7 eV on Mn)", "starting_structure": "a guess, made by putting other elements into another crystal's structure, with its cell estimated from like compounds, by learned potentials and a fit to DFT's volumes"}, "ground_state": {"method": "r²SCAN+U", "program": "our DFT code", "energy_above_hull_meV_per_atom": 0, "magnetic_order": "ferromagnetic", "kind_of_order_is_decided_in_this_method": false}, "notes_on_the_results": {"notes": ["The remaining notes are on the crystal's structure and ground state.", "The magnetic order is undecided, since the lowest states are too close to rank with confidence.", "The gap depends on the order: in r²SCAN+U and on the same k-points, another state, with opposed spins and no net moment, has a gap that is 0.09 eV wider."]}, "run_times": {"this_property": ["Our DFT code, r²SCAN+U single point with Bader charges (22 atoms, 120 k-points, spin-polarised): 2.3 min on 16 vCPUs (Intel Xeon)."]}}